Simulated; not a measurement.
{"material": "amorphous In₆₆Ga₂₂Si₁₂ oxide", "family": "amorphous oxide semiconductors", "design": {"base": "In", "second": "Si", "second_percent": 12, "third": "Ga", "third_percent": 22, "fourth": null, "fourth_percent": 0}, "nominal_atomic_percent": {"Ga": 8.59, "In": 25.78, "O": 60.94, "Si": 4.69}, "method": "One cell of this glass, which learned potentials quenched from the melt and DFT then relaxed. One cell's values scatter about the glass's. Springs kept the hot anions from pairing. So fast a quench leaves more disorder than a real glass has, and the composition may really crystallise or unmix. VASP then calculated the cells in r²SCAN+rVV10 at one k-point, without spin. A cell counts as relaxed if no force is over 0.15 eV/Å. A learned potential proposes how the ions follow a strain or a field, and directions in which it slides are pinned. That can leave one cell's modulus a fifth too high. The moduli are Voigt's averages, an upper bound. Neighbours are counted within 1.32 times the cation's usual distance to its three nearest anions, and their means are over the cations. The mean bond length averages each kind of bond's median. The formation energy is from the elements' crystals and molecules, whose runs had their own cutoff and k-meshes, with no correction. The electrons' responses are plain r²SCAN's. The spectrum is of independent electrons on a finer mesh, with the empty bands raised by HSE06's shift. Tauc's line is fitted where α is 30,000 to 200,000 per cm, and no gap is given where it ends well below the cells' lowest transitions. The index is at 633 nm, from ε∞ in a finite field, with that spectrum's dispersion.", "check_against_measurements": {"summary": "Against measurements on dense films and bulk glasses of oxides and oxynitrides, this method's mean error, and its root-mean-square error in a change, were: density 1% low and 5% (45 cases); Young's modulus 18% low and 21% (29 cases); index 1% high and 3% (34 cases); dielectric constant κ 3% low and 37% (76 cases); Tauc gap 13% low and 23% (31 cases, and 1 with no value). Over amorphous materials of all sorts, they were 1% high and 2% for 50 bond lengths, and 1% high and 13% for 53 coordination numbers. No formation energy or thermal conductivity was compared.", "properties": {"density": {"bar": "met", "least_change_taken_as_resolved": "12%"}, "Young's modulus": {"bar": "missed, with an error in a change of 21% (23% among films), against a bar of 11% and 64% for predicting no change", "least_change_taken_as_resolved": "26%"}, "refractive index": {"bar": "missed, with an error in a change of 4.1% among films, against a bar of 3.5% and 19% for predicting no change", "least_change_taken_as_resolved": "7%"}, "dielectric constant κ": {"bar": "missed, with an error in a change of 37% (45% among films), against a bar of 15% and 90% for predicting no change", "least_change_taken_as_resolved": "57%"}, "mean bond length": {"bar": "missed, with an error in a change of 2.7% among films, against a bar of 2% and 22% for predicting no change", "least_change_taken_as_resolved": "4%"}, "mean coordination number": {"bar": "missed, with an error in a change of 13% (15% among films), against a bar of 10% and 69% for predicting no change", "least_change_taken_as_resolved": "17%"}}}, "atoms_in_the_cell": {"Ga": 9, "In": 27, "O": 62, "Si": 4}, "density_g_per_cm3": 6.027, "youngs_modulus_gpa": 115.116, "mean_coordination": 5.3, "mean_bond_length_angstrom": 2.067, "formation_energy_ev_per_atom": -1.959, "bulk_modulus_gpa": 106.935, "shear_modulus_gpa": 43.585, "failures": [], "structure_from_the_learned_potential": {"cubic_cell_side_angstrom": 11.032, "positions_angstrom": {"Ga": [[6.221, 0.589, 9.109], [3.798, 5.875, 7.222], [8.579, 0.206, 0.103], [8.387, 2.536, 9.052], [3.745, 3.128, 5.714], [6.533, 10.088, 2.55], [8.968, 3.346, 1.479], [1.252, 6.884, 3.46], [3.5, 1.309, 0.043]], "In": [[3.809, 1.09, 3.159], [10.701, 9.768, 4.625], [6.364, 4.303, 3.783], [2.069, 9.557, 2.2], [0.814, 3.819, 4.144], [7.398, 5.872, 0.457], [0.613, 6.885, 6.374], [9.102, 10.842, 7.445], [0.459, 5.401, 1.023], [9.822, 5.557, 9.213], [5.669, 0.08, 5.681], [2.126, 3.518, 9.662], [5.945, 8.557, 7.607], [3.054, 8.923, 5.309], [0.274, 2.79, 7.224], [4.117, 5.954, 10.438], [3.433, 4.084, 2.29], [8.784, 1.775, 4.833], [6.206, 4.467, 8.16], [9.861, 8.851, 1.51], [6.058, 2.759, 0.099], [4.942, 7.437, 2.533], [0.896, 0.322, 10.112], [4.526, 9.55, 10.803], [3.317, 0.697, 7.97], [0.27, 1.518, 1.982], [9.124, 5.069, 5.577]], "O": [[6.515, 2.389, 8.767], [4.464, 3.032, 4.001], [2.953, 7.834, 3.006], [2.716, 6.941, 6.246], [8.26, 4.306, 8.396], [8.182, 2.284, 11.019], [10.775, 8.856, 6.661], [8.165, 6.922, 9.751], [1.984, 3.582, 5.957], [9.585, 1.842, 7.915], [1.856, 5.218, 2.964], [0.516, 6.646, 10.347], [4.798, 4.415, 6.562], [7.218, 4.048, 1.819], [3.919, 2.348, 9.559], [3.066, 7.841, 10.596], [3.037, 10.732, 9.823], [8.325, 7.226, 1.847], [10.326, 0.673, 0.32], [4.111, 1.395, 6.186], [0.28, 4.104, 8.885], [0.946, 9.25, 0.126], [0.264, 7.311, 1.97], [9.23, 1.91, 2.788], [9.262, 8.513, 3.818], [5.078, 9.061, 5.793], [7.818, 6.166, 4.303], [8.058, 8.935, 7.978], [4.853, 5.475, 3.114], [5.095, 9.346, 1.695], [7.61, 0.491, 6.072], [8.104, 10.414, 1.703], [7.617, 3.568, 5.196], [3.111, 5.231, 8.776], [10.782, 3.719, 2.039], [9.349, 4.898, 0.224], [5.912, 4.66, 10.254], [5.518, 6.81, 0.643], [10.281, 3.256, 5.434], [9.964, 6.084, 7.184], [8.019, 0.309, 9.339], [5.81, 0.384, 3.605], [3.162, 0.06, 1.389], [2.156, 10.094, 6.958], [2.586, 4.775, 0.411], [5.373, 6.597, 7.967], [10.226, 0.403, 5.631], [1.923, 2.302, 3.093], [4.417, 2.478, 1.354], [1.115, 8.272, 4.668], [6.305, 8.867, 9.78], [1.66, 1.961, 0.181], [2.802, 10.507, 4.02], [1.549, 1.688, 8.408], [8.982, 9.263, 10.6], [5.544, 0.553, 10.824], [6.653, 8.401, 3.52], [5.284, 10.661, 7.895], [1.342, 8.255, 8.616], [10.942, 10.476, 8.546], [0.132, 10.323, 2.605], [11.027, 5.809, 4.644]], "Si": [[7.938, 8.527, 9.596], [0.832, 9.49, 7.678], [8.047, 7.529, 3.435], [1.451, 7.983, 10.233]]}}, "structure_relaxed_by_dft": {"cubic_cell_side_angstrom": 11.001, "positions_angstrom": {"Ga": [[6.206, 0.58, 9.087], [3.773, 5.849, 7.187], [8.562, 0.216, 0.093], [8.38, 2.534, 9.01], [3.732, 3.113, 5.69], [6.501, 10.065, 2.529], [8.944, 3.327, 1.481], [1.217, 6.863, 3.475], [3.512, 1.304, 0.049]], "In": [[3.789, 1.089, 3.162], [10.676, 9.787, 4.597], [6.337, 4.289, 3.79], [2.07, 9.515, 2.191], [0.788, 3.826, 4.136], [7.374, 5.857, 0.465], [0.587, 6.898, 6.367], [9.091, 10.783, 7.416], [0.47, 5.378, 1.017], [9.795, 5.539, 9.194], [5.661, 0.056, 5.658], [2.114, 3.501, 9.628], [5.938, 8.516, 7.586], [3.056, 8.874, 5.274], [0.278, 2.749, 7.18], [4.122, 5.926, 10.393], [3.417, 4.074, 2.28], [8.755, 1.778, 4.834], [6.191, 4.439, 8.118], [9.832, 8.82, 1.504], [6.053, 2.763, 0.115], [4.923, 7.416, 2.533], [0.92, 0.315, 10.107], [4.523, 9.49, 10.759], [3.319, 0.694, 7.947], [0.293, 1.517, 1.983], [9.059, 5.054, 5.636]], "O": [[6.504, 2.384, 8.73], [4.459, 3.022, 3.979], [2.94, 7.803, 3.024], [2.691, 6.916, 6.213], [8.252, 4.303, 8.308], [8.169, 2.277, 10.978], [10.707, 8.884, 6.643], [8.138, 6.885, 9.726], [1.967, 3.571, 5.942], [9.555, 1.818, 7.863], [1.847, 5.208, 2.958], [0.505, 6.619, 10.309], [4.798, 4.408, 6.513], [7.186, 4.028, 1.821], [3.923, 2.335, 9.51], [3.058, 7.801, 10.541], [3.047, 10.688, 9.798], [8.306, 7.187, 1.857], [10.308, 0.703, 0.317], [4.116, 1.384, 6.164], [0.264, 4.078, 8.837], [0.949, 9.222, 0.116], [0.266, 7.295, 1.955], [9.195, 1.892, 2.788], [9.235, 8.51, 3.814], [5.072, 9.005, 5.77], [7.79, 6.147, 4.32], [8.041, 8.885, 7.944], [4.838, 5.462, 3.104], [5.026, 9.339, 1.704], [7.61, 0.44, 6.031], [8.077, 10.366, 1.677], [7.564, 3.548, 5.222], [3.091, 5.195, 8.744], [10.755, 3.713, 2.053], [9.324, 4.87, 0.223], [5.915, 4.648, 10.215], [5.499, 6.819, 0.633], [10.228, 3.274, 5.426], [9.903, 6.136, 7.189], [8.003, 0.278, 9.298], [5.799, 0.401, 3.592], [3.098, 0.092, 1.406], [2.159, 10.067, 6.932], [2.582, 4.767, 0.403], [5.345, 6.57, 7.969], [10.251, 0.461, 5.621], [1.917, 2.304, 3.113], [4.412, 2.476, 1.352], [1.093, 8.273, 4.669], [6.302, 8.845, 9.759], [1.67, 1.986, 0.181], [2.79, 10.478, 4.021], [1.549, 1.674, 8.381], [8.99, 9.22, 10.562], [5.538, 0.553, 10.819], [6.628, 8.382, 3.506], [5.269, 10.61, 7.869], [1.322, 8.223, 8.568], [10.915, 10.456, 8.549], [0.135, 10.3, 2.58], [10.973, 5.805, 4.65]], "Si": [[7.93, 8.492, 9.568], [0.827, 9.486, 7.652], [8.026, 7.508, 3.446], [1.443, 7.954, 10.188]]}}, "run_times": ["melt and quench on the learned potential PET-MAD-S 1.6 (with VASP's single points, to correct its pressure), 6 runs (97 to 102 atoms): 2,651 to 4,947 s each on 16 vCPUs (AMD EPYC).", "r²SCAN+rVV10 relaxation in VASP, 6 runs (97 to 102 atoms): 3,785 to 5,411 s each on 16 vCPUs (AMD EPYC, Intel Xeon).", "r²SCAN response to a field in VASP, 4 runs (97 to 100 atoms): 1,890 to 3,745 s each on 16 vCPUs (AMD EPYC).", "r²SCAN+rVV10 force constants in VASP, 4 runs (97 to 100 atoms): 1,225 to 2,110 s each on 16 vCPUs (AMD EPYC, Intel Xeon).", "r²SCAN+rVV10 elastic constants in VASP, 6 runs (97 to 102 atoms): 1,883 to 4,033 s each on 16 vCPUs (AMD EPYC, Intel Xeon).", "HSE06 levels in VASP, 4 runs (97 to 100 atoms): 275 to 349 s each on 16 vCPUs (AMD EPYC, Intel Xeon).", "r²SCAN optical spectrum in VASP, 4 runs (97 to 100 atoms): 1,632 to 2,303 s each on 16 vCPUs (AMD EPYC, Intel Xeon)."]}